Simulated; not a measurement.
{"series": "Selective deposition: a molecule's loss from a layer of each inhibitor on wurtzite CoO(0001) with 5.7 bridging OH per nm² (a model of cobalt's native oxide), by H₂O [water]", "what_changes": "the inhibitor", "about": "These values are gathered from the members' own records, and the series may have further members that aren't given here. A pair of members is compared in the methods that have both. The methods disagree on it if two put it in opposite orders, each by more than any stated margin, and it's otherwise too close to tell if one is within that margin. Signs are counted likewise. A percentage is null where the mean size is within the margin. Agreement between methods doesn't show that they're right.", "quantities": [{"quantity": "the energy of the fastest reaction's top, from the reactants, in eV", "methods_and_checks": ["Each member is the first loss from one small, full layer, of a molecule from its better-held half (or of the nearest pairs, for a disulfide). A molecule's going back as it came is left out of the losses by heat. Which sorts were searched depends on what lies near those molecules, such as a proton of the face's, so a difference between members may be their packings' doing. A lower path, or another reaction altogether, may exist. Plane-wave PAW DFT on slabs in the DFT code. Learned potentials proposed the structures, r²SCAN+rVV10 converged them, and any other method is a single point on those. Energies have no zero-point terms. The fastest of the searched reactions is taken for each member, by transition-state theory at 250 °C and 10 Pa, so its sort can change along the series. No rate can exceed the gas's collisions with a site. A star marks what is bound to the surface, and an amorphous face is one small patch, whose sites may not be typical. A product can fall back until its by-product leaves, or until a further step uses it up, which is assumed to take a second. An H atom that splits off an arriving molecule on a metal is assumed not to return. This method's transition states missed our check against measurements: r²SCAN+rVV10 put 18 of 19, mostly of small molecules on silicon and metals, lower against the gas than experiments do, and was off by 0.38 eV on average (76% of their mean size, or 3.7 decades in a rate at 250 °C), and rev-vdW-DF2 by 0.30 eV (59%). A second check judged r²SCAN+rVV10's mean errors by pass marks that we fixed beforehand. Its measurements are mostly of small molecules, and its desorptions mostly of weakly bound ones, near 200 K. The 55 free-energy barriers to desorption from metals were 22% off, mostly too high, which passes, but is no better than guessing one value for all (rev-vdW-DF2 was 30% off, mostly too low, and misses). Without Au and Ag r²SCAN+rVV10's error is 32%, which would miss. The 31 on bare oxides and graphite were 18% off, which passes (rev-vdW-DF2 was 29% off, and misses). The 20 prefactors of desorption were 1.5 decades off, mostly too high, which only just passes, but is no better than guessing one value for all. The 16 free-energy barriers to a first reaction on metals were 26% off, mostly too low, which misses (rev-vdW-DF2 was 26% off, mostly too low, and misses). The 14 free-energy barriers to a layer's decomposition on metals were 51% off, mostly too high, which misses, and is no better than guessing one value for all (rev-vdW-DF2 was 50% off, and misses). The worst was four times too high, in a perfect layer that left its fragments no free site, and 3 more layers gave no value. The 10 chances that a precursor reacts at a collision were 4.2 decades off, too high in 8, which misses, and is no better than guessing one value for all (rev-vdW-DF2 was 4.0 decades off, too high in 8, and misses). About half of those references are our estimates from the dose that saturates a face, whereas the calculation is for its best site. The 12 chances that H₂ or CH₄ reacts at a collision with a metal were 1.6 decades off, too high in 12, which passes (rev-vdW-DF2 was 1.0 decades off, too high in 10, and passes). The 43 full layers' densities were 27% off, which misses. On metals the outcome was right for 42 of 43 molecules that react on heating, and 18 of 27 that leave whole, which misses. Another 5 of its slowest cases hadn't ended. No rate was checked for a precursor of Mo, Ru or Hf, on a native oxide, or for any precursor on a layer. These are calculated steps on ideal slabs, and no forecast of whether or where a film grows, even where the methods agree. A rule that we built on such steps called 22 of 50 published cases of selective deposition rightly (44%), where always saying “no selectivity” gets 25. On the cobalt oxide, rev-vdW-DF2 and optB88-vdW nearly close the slab's gap (to 0.1 and 0.2 eV, against 0.9 in r²SCAN+rVV10 and 2.6 in HSE06-D3(BJ)), so their values there deserve less trust. For two layers' loss by heat they put the products 0.4 to 1.1 eV (18 to 36%) below r²SCAN+rVV10's, where HSE06-D3(BJ) put them 0.3 eV above."], "members": [{"member": "BuPO₃H₂ [butylphosphonic acid]", "note": "C₄H₉O₃P* + H* + H₂O → BuPO₃H₂ + OH*. Its top has no imaginary vibration among the atoms that were moved, so it's very flat, or needs more of the face to move. Its saddle is that of one stage of the reaction, and wasn't joined to the reactants and the product, so a higher one may lie on the way. Where a top has no imaginary vibration, its softest one is taken as the reaction's. In r²SCAN+rVV10 its products lie 1.35 eV above that top, which can matter more to its rate. The face has rearranged under the bound molecule, in that 2 of its Co–O bonds parted. The binding includes that, and no barrier to it was searched for. The layer is crowded, in that its weakest molecule gains 0.6 eV less than a lone one in r²SCAN+rVV10. Any one molecule's loss can relieve that, so a fast loss may only thin the layer.", "r²SCAN+rVV10": 0.69, "rev-vdW-DF2": 0.75, "optB88-vdW": 0.7, "HSE06-D3(BJ)": 0.86}, {"member": "EtOH [ethanol]", "note": "C₂H₅O* + H₂O → EtOH + OH*. In r²SCAN+rVV10 its products lie 0.53 eV above that top, which can matter more to its rate. The face has rearranged under the bound molecule, in that 3 of its Co–O bonds parted. The binding includes that, and no barrier to it was searched for. The layer is crowded, in that its weakest molecule gains up to 0.3 eV less than a lone one in r²SCAN+rVV10. Any one molecule's loss can relieve that, so a fast loss may only thin the layer. ", "rev-vdW-DF2": -0.14, "optB88-vdW": -0.19, "HSE06-D3(BJ)": -0.16}, {"member": "Hacac [acetylacetone (enol)]", "note": "C₅H₇O₂* + H₂O → Hacac + OH*. A stretch of its way has no located saddle, and a higher one may lie there. Its saddle is very loose, or another motion's. In r²SCAN+rVV10 its products lie 0.65 eV above that top, which can matter more to its rate. The face has rearranged under the bound molecule, in that 1 of its Co–O bonds parted. The binding includes that, and no barrier to it was searched for. ", "rev-vdW-DF2": 0.51, "optB88-vdW": 0.5, "HSE06-D3(BJ)": 0.69}, {"member": "Si(nPr)(OMe)₃ [trimethoxy(propyl)silane]", "note": "C₅H₁₃O₃Si* + H₂O → C₅H₁₄O₃Si + OH*. In r²SCAN+rVV10 its products lie 1.04 eV above that top, which can matter more to its rate. At the end of the path of C₅H₁₃O₃Si* + H₂O → C₅H₁₄O₃Si + OH*, what should leave has bonded to the rest of the co-reactant. So that state isn't the equation's products, and no energy is given for those on the surface. ", "r²SCAN+rVV10": 0.22, "optB88-vdW": 0.29, "HSE06-D3(BJ)": 0.3}, {"member": "SiMe₂(NMe₂)₂ [bis(dimethylamino)dimethylsilane]", "note": "C₄H₁₂NOSi* + H₂O → C₄H₁₃NOSi + OH*. In r²SCAN+rVV10 its products lie 0.79 eV above that top, which can matter more to its rate. The face has rearranged under the bound molecule, in that 1 of its Co–O bonds parted. The binding includes that, and no barrier to it was searched for.", "r²SCAN+rVV10": 0.11, "rev-vdW-DF2": 0.16, "optB88-vdW": 0.17, "HSE06-D3(BJ)": 0.27}, {"member": "SiMe₃(NMe₂) [(dimethylamino)trimethylsilane]", "note": "C₃H₉OSi* + H₂O → C₃H₁₀OSi + OH*. A stretch of its way has no located saddle, and a higher one may lie there. Its saddle is very loose, or another motion's. In r²SCAN+rVV10 its products lie 0.70 eV above that top, which can matter more to its rate. The face has rearranged under the bound molecule, in that 2 of its Co–O bonds parted. The binding includes that, and no barrier to it was searched for. ", "r²SCAN+rVV10": 0.16, "rev-vdW-DF2": 0.29, "optB88-vdW": 0.26}]}, {"quantity": "the fastest reaction's barrier from the bound molecule, in eV"}, {"quantity": "the fastest reaction's effective free-energy barrier G at 250 °C and 10 Pa, in eV, such that its rate for a site is (kT/h) exp(−G/kT)"}]}